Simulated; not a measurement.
{"formula": "NiPtAu2Sn6", "space_group": "P2_1/c", "property": "Mössbauer parameters", "of": {"nucleus": "119Sn"}, "method": {"name": "r²SCAN", "program": "dft", "known_error": "In our tests its isomer shifts missed 27 measured ones by 0.12 mm/s on average, and its splittings were typically a quarter off, and too large for tin(II)."}, "notes": ["The parameters are for atoms at rest. Velocities are for the γ ray of 23.87 keV. The splitting has the sign of eQVzz, for the excited level's tabulated quadrupole moment Q of −132 mb (Stone, IAEA, INDC(NDS)-0833, 2021). A site's number counts its element's sites in the structure's order.", "The isomer shift is against CaSnO₃ or SnO₂, from the density at the nucleus by a straight line that is fitted to the measured shifts of 27 sites. How well it ranks similar crystals hasn't been tested.", "Spin–orbit coupling is left out, which can move the gradients at and beside Pt, Au and Sn. In our tests it moved some heavy elements' by next to nothing, and Bi's in Bi₂Se₃ by over half.", "The remaining notes are on the crystal's structure and ground state.", "r²SCAN puts grey tin, the reference for Sn, about 0.1 eV per atom too far below white tin, the metal (against the real difference in Mehl et al., arXiv:2010.07168). So a metal's formation energy can be about 0.1 eV too high for each Sn atom, as our fit to measured intermetallics also finds, with a wide scatter. That changes its energy above the hull only where elemental Sn is a competing phase."], "structure": {"cell": {"a": 7.12, "b": 6.542, "c": 11.758, "beta": 125.7}, "sites": [["Ni", "2a", 0, 0, 0], ["Pt", "2d", 0.5, 0, 0.5], ["Au", "4e", 0.2197, 0.1398, 0.7371], ["Sn", "4e", 0.1002, 0.1826, 0.4198], ["Sn", "4e", 0.225, 0.6693, 0.4123], ["Sn", "4e", 0.3924, 0.5244, 0.7396]], "relaxed_in": "r²SCAN", "starting_structure": "a calculated one from the Alexandria database"}, "values": {"sites": {"Sn1": {"isomer_shift_mm_per_s": 2.29, "quadrupole_splitting_mm_per_s": 1.75, "Vzz_1e21_V_per_m2": -20.3, "asymmetry": 0.48, "Vzz_axis": "at 22° to its shortest bond (to Ni)"}, "Sn2": {"isomer_shift_mm_per_s": 2.3, "quadrupole_splitting_mm_per_s": 1.48, "Vzz_1e21_V_per_m2": -17.7, "asymmetry": 0.27, "Vzz_axis": "at 26° to its shortest bond (to Ni)"}, "Sn3": {"isomer_shift_mm_per_s": 2.22, "quadrupole_splitting_mm_per_s": -1.69, "Vzz_1e21_V_per_m2": 20.3, "asymmetry": 0.18, "Vzz_axis": "at 85° to its shortest bond (to Ni)"}}, "mean_isomer_shift_mm_per_s": 2.27}, "ground_state": {"method": "r²SCAN", "program": "dft", "energy_above_hull_meV_per_atom": 69, "magnetic_order": "none"}, "notes_on_the_results": {"notes": ["By Löwdin's projections, Sn1's valence shell holds 1.61 s and 2.56 p electrons, of which the p orbital along the axis of Vzz holds 0.96 electrons, and the two across it 0.80 each on average; Sn2's valence shell holds 1.61 s and 2.55 p electrons, of which the p orbital along the axis of Vzz holds 0.95 electrons, and the two across it 0.80 each on average; Sn3's valence shell holds 1.61 s and 2.59 p electrons, of which the p orbital along the axis of Vzz holds 0.72 electrons, and the two across it 0.94 each on average. These counts move charge from anions to cations, so they compare only between sites with like neighbours, and to about 0.03 electron. In our tests such counts followed large changes of a gradient, but not always those of about 10%. In a few test crystals an s electron was worth about +3.6 mm/s of shift, and a p electron −0.4."]}, "run_times": {"this_property": ["r²SCAN single point with electric field gradients, 2 runs (20 atoms): 49 s (200 k-points) and 71 s (420 k-points) on 16 vCPUs (Intel Xeon).", "r²SCAN single point (20 atoms, 200 k-points): 97 s on 16 vCPUs (Intel Xeon).", "Together these used 58 vCPU-minutes."]}}